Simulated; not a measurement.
{"material": "P6/mmm LaGa₂(10-12) on P-6m2 NbN(10-10)", "family": "joints between two conductors", "design": {"substrate": "NbN P-6m2", "film": "LaGa2", "fit": 1}, "method": "One abrupt interface between two stoichiometric slabs in vacuum, at 0 K, with the film strained to the substrate. Indices are on the axes of each space group's standard setting. Each crystal was relaxed beforehand in r²SCAN+rVV10 in VASP. The learned potential PET-MAD ranked its faces and endings, and with D3 chose the arrangement, and but for magnetic metals and some other magnets set the film's thinning and inner displacements and each slab's far face, which DFT holds as they are. r²SCAN+rVV10 in our DFT code (PAW, 480 eV, dipole correction) relaxed up to 6 Å on each side of the interface, and the same atoms of each slab alone, for up to three pairs of endings. The values are those of the pair with the highest work of separation less the cost of its two cuts, which is the potential's less what the bare slabs gain in DFT.", "check_against_measurements": {"summary": "The works were compared with published values for 30 pairs. The 6 pairs of solid elements, whose values rest on estimated surface energies, were 0.27 J/m² off (root mean square), but the 24 of a metal on a carbide, nitride or boride, mostly measured as liquid drops and then raised by 28% (the median by which the solid metals' calculated surface energies exceed their liquids' measured surface tensions), were 1.3 J/m² too high on average, and their differences hardly beat predicting none (1.15 against 1.26 J/m²). The work functions of 41 faces, nearly all of elements, were 0.31 eV off, and 0.11 eV too low on average. Works between other compounds, and the distance, are unchecked. About a fifth of the library was added after this comparison: most of its magnets, ordered alloys and semimetals, every crystal of over 24 atoms, and those with Pr, Nd or a noble gas.", "properties": {"work of separation": {"bar": "missed, with an error in a change of 1.18 J/m², against a bar of 0.45 and 1.44 for predicting no change", "least_change_taken_as_resolved": "1.45 J/m²"}, "contact potential": {"bar": "missed, with an error in a change of 0.41 eV, against a bar of 0.30 and 0.82 for predicting no change", "least_change_taken_as_resolved": "0.45 eV"}}}, "warnings": ["Nothing tests how far the two crystals would react in time, or whether this interface could be grown. Other faces, endings or oxygen contents can give very different values."], "caution": "Some of these results are doubtful; see the notes after them.", "substrate": {"formula": "NbN", "space_group": "P-6m2", "lattice_lengths_A": [2.948, 2.948, 2.873], "face": "(10-10)", "cells_in_the_ending": 1, "outer_planes_before_relaxing": "N, Nb at 0.9 Å, N at 2.6 Å", "on_the_relaxed_bare_face": "each element's outermost atom lies at a depth of 0.0 Å for N and 0.6 Å for Nb", "bare_work_function_eV": 5.61}, "film": {"formula": "LaGa2", "space_group": "P6/mmm", "lattice_lengths_A": [4.283, 4.283, 4.457], "face": "(10-12)", "cells_in_the_ending": 1, "outer_planes_before_relaxing": "La, Ga at 0.6 Å, Ga at 1.3 Å, La at 1.9 Å", "on_the_relaxed_bare_face": "each element's outermost atom lies at a depth of 0.0 Å for La and 0.6 Å for Ga", "note": "The lattice lengths are the unstrained crystal's, and the bare levels the strained film's.", "bare_work_function_eV": 2.62}, "fit": "2 cells of LaGa₂(10-12) on 9 of NbN(10-10), with [1-210] along [0001], in 76.2 Å² and 132 atoms; the film is strained by +2.2% and +0.6% in the plane and −1.1% along its normal", "values": {"work_of_separation_J_per_m2": 1.83, "shortest_distance_across_A": 2.39, "contact_potential_eV": -3.0}, "standard_errors": {}, "definitions": {"work_of_separation_J_per_m2": "The energy to part the interface into two relaxed slabs, with the film still strained.", "shortest_distance_across_A": "The shortest distance between an atom of the substrate and one of the film.", "contact_potential_eV": "The film's work function less the substrate's, on the bare faces that join."}, "search": ["the learned potential PET-MAD, with D3's dispersion, relaxed 32 placings of 2 pairs of endings, and has a work of separation of 2.04 J/m² for this one", "NbN ends, before relaxing and in one cell of its face, in N, Nb at 0.9 Å, N at 2.6 Å", "LaGa₂ ends, before relaxing and in one cell of its face, in La, Ga at 0.6 Å, Ga at 1.3 Å, La at 1.9 Å"], "other_endings": ["in the same DFT with LaGa₂ ending in Ga, Ga at 0.6 Å, La at 1.3 Å, Ga at 1.9 Å, which ranks 0.06 J/m² behind: contact potential −1.60 eV and work of separation 1.78 J/m², with a bare work function of 4.01 eV for LaGa₂ and Ga–N nearest across (its joined cell's furthest atom, of Ga, moved 0.75 Å)"], "bonding": "shortest distance across 2.39 Å (La–N, the film's atom first); contacts within 1.17 times their covalent radii and 0.7 Å of both atoms' shortest: La–N 10.5 per nm² at 2.39–3.18 Å, La–Nb 3.9 per nm² at 3.00–3.28 Å", "structure": {"cell_A": [[8.618, 0.0, 0.0], [0.0, 8.844, 0.0], [0.0, 0.0, 38.4]], "symbols": "Nb N Nb N Nb N Nb N Nb N Nb N Nb N Nb N Nb N Nb N Nb N Nb N Nb N Nb N Nb N Nb N Nb N Nb N Nb N Nb N Nb N Nb N Nb N Nb N Nb N Nb N Nb N Nb N Nb N Nb N Nb N Nb N Nb N Nb N Nb N Nb N Nb N Nb N Nb N Nb N Nb N Nb N Nb N Nb N Nb N Ga Ga La Ga Ga La Ga Ga La Ga Ga La Ga Ga La Ga Ga La Ga Ga La Ga Ga La Ga Ga La Ga Ga La Ga Ga La Ga Ga La Ga Ga La Ga Ga La", "substrate_atoms": 90, "positions_from_the_learned_potential_A": [[8.62, 2.95, 6.91], [1.43, 1.47, 7.75], [8.62, 1.47, 9.44], [1.43, 8.84, 10.3], [0.0, 2.95, 12.0], [1.44, 1.47, 12.85], [8.62, 1.48, 14.59], [1.43, 0.0, 15.41], [0.01, 8.82, 17.16], [1.48, 1.44, 17.92], [8.62, 5.89, 6.91], [1.43, 4.42, 7.75], [8.62, 4.42, 9.44], [1.43, 2.95, 10.3], [0.0, 5.9, 12.0], [1.44, 4.42, 12.85], [0.0, 4.41, 14.55], [1.43, 2.95, 15.44], [0.0, 2.97, 17.21], [1.41, 4.48, 17.86], [8.62, 8.84, 6.91], [1.43, 7.37, 7.75], [8.62, 7.37, 9.44], [1.43, 5.9, 10.3], [0.0, 8.84, 12.0], [1.44, 7.37, 12.85], [0.0, 7.38, 14.55], [1.44, 5.9, 15.37], [8.6, 5.89, 17.02], [1.43, 7.34, 17.85], [2.87, 2.95, 6.91], [4.31, 1.47, 7.75], [2.87, 1.47, 9.44], [4.31, 8.84, 10.3], [2.87, 2.95, 12.0], [4.31, 1.47, 12.85], [2.88, 1.48, 14.57], [4.32, 0.0, 15.41], [2.87, 8.82, 17.08], [4.26, 1.45, 17.91], [2.87, 5.89, 6.91], [4.31, 4.42, 7.75], [2.87, 4.42, 9.44], [4.31, 2.95, 10.3], [2.87, 5.9, 12.0], [4.31, 4.42, 12.85], [2.87, 4.41, 14.56], [4.31, 2.95, 15.44], [2.87, 2.96, 17.16], [4.33, 4.48, 17.86], [2.87, 8.84, 6.91], [4.31, 7.37, 7.75], [2.87, 7.37, 9.44], [4.31, 5.9, 10.3], [2.87, 8.84, 12.0], [4.31, 7.37, 12.85], [2.87, 7.37, 14.55], [4.3, 5.9, 15.37], [2.87, 5.89, 17.11], [4.31, 7.34, 17.85], [5.75, 2.95, 6.91], [7.18, 1.47, 7.75], [5.74, 1.47, 9.44], [7.18, 8.84, 10.3], [5.75, 2.95, 12.0], [7.18, 1.47, 12.85], [5.75, 1.48, 14.59], [7.18, 0.0, 15.43], [5.74, 8.82, 17.17], [7.18, 1.46, 17.93], [5.75, 5.89, 6.91], [7.18, 4.42, 7.75], [5.74, 4.42, 9.44], [7.18, 2.95, 10.3], [5.75, 5.9, 12.0], [7.18, 4.42, 12.85], [5.75, 4.41, 14.55], [7.18, 2.95, 15.45], [5.74, 2.97, 17.21], [7.18, 4.47, 17.84], [5.75, 8.84, 6.91], [7.18, 7.37, 7.75], [5.74, 7.37, 9.44], [7.18, 5.9, 10.3], [5.75, 8.84, 12.0], [7.18, 7.37, 12.85], [5.75, 7.38, 14.54], [7.18, 5.9, 15.35], [5.76, 5.89, 17.01], [7.18, 7.34, 17.89], [7.22, 7.8, 31.49], [5.07, 6.6, 30.97], [0.76, 0.88, 30.81], [0.76, 4.19, 30.0], [7.22, 3.03, 29.44], [7.23, 6.18, 28.81], [7.22, 0.64, 28.52], [5.06, 8.52, 27.63], [0.76, 2.92, 27.0], [0.76, 6.28, 26.41], [7.22, 5.2, 25.78], [7.22, 8.54, 25.15], [7.22, 3.02, 24.34], [5.07, 1.79, 23.78], [0.76, 5.31, 23.57], [0.77, 8.45, 22.41], [7.22, 7.18, 22.08], [7.21, 1.1, 20.28], [7.21, 4.14, 21.8], [5.05, 2.99, 21.28], [5.13, 6.02, 19.87], [2.91, 7.8, 31.49], [0.76, 6.6, 30.97], [5.07, 0.88, 30.81], [5.07, 4.19, 30.0], [2.91, 3.03, 29.44], [2.92, 6.18, 28.81], [2.91, 0.64, 28.52], [0.75, 8.52, 27.63], [5.07, 2.92, 27.0], [5.06, 6.28, 26.41], [2.91, 5.2, 25.78], [2.91, 8.54, 25.15], [2.91, 3.04, 24.27], [0.75, 1.78, 23.79], [5.05, 5.32, 23.56], [5.04, 8.44, 22.42], [2.91, 7.19, 21.88], [2.9, 1.11, 20.06], [2.9, 4.2, 21.7], [0.76, 2.99, 21.28], [0.7, 6.03, 19.88]], "relaxed_positions_A": [[8.62, 2.95, 6.91], [1.43, 1.47, 7.75], [8.62, 1.47, 9.44], [1.43, 8.84, 10.3], [0.0, 2.95, 12.0], [1.44, 1.47, 12.85], [8.62, 1.48, 14.58], [1.44, 0.0, 15.42], [0.01, 8.81, 17.14], [1.48, 1.44, 17.9], [8.62, 5.89, 6.91], [1.43, 4.42, 7.75], [8.62, 4.42, 9.44], [1.43, 2.95, 10.3], [0.0, 5.9, 12.0], [1.44, 4.42, 12.85], [0.0, 4.4, 14.55], [1.44, 2.94, 15.44], [0.01, 2.96, 17.19], [1.41, 4.49, 17.84], [8.62, 8.84, 6.91], [1.43, 7.37, 7.75], [8.62, 7.37, 9.44], [1.43, 5.9, 10.3], [0.0, 8.84, 12.0], [1.44, 7.37, 12.85], [0.0, 7.38, 14.54], [1.44, 5.89, 15.37], [8.6, 5.87, 17.01], [1.42, 7.32, 17.84], [2.87, 2.95, 6.91], [4.31, 1.47, 7.75], [2.87, 1.47, 9.44], [4.31, 8.84, 10.3], [2.87, 2.95, 12.0], [4.31, 1.47, 12.85], [2.87, 1.48, 14.57], [4.31, 0.0, 15.42], [2.87, 8.8, 17.11], [4.26, 1.44, 17.9], [2.87, 5.89, 6.91], [4.31, 4.42, 7.75], [2.87, 4.42, 9.44], [4.31, 2.95, 10.3], [2.87, 5.9, 12.0], [4.31, 4.42, 12.85], [2.87, 4.41, 14.56], [4.31, 2.94, 15.44], [2.87, 2.96, 17.16], [4.33, 4.49, 17.83], [2.87, 8.84, 6.91], [4.31, 7.37, 7.75], [2.87, 7.37, 9.44], [4.31, 5.9, 10.3], [2.87, 8.84, 12.0], [4.31, 7.37, 12.85], [2.87, 7.37, 14.55], [4.31, 5.89, 15.36], [2.87, 5.88, 17.08], [4.33, 7.32, 17.83], [5.75, 2.95, 6.91], [7.18, 1.47, 7.75], [5.74, 1.47, 9.44], [7.18, 8.84, 10.3], [5.75, 2.95, 12.0], [7.18, 1.47, 12.85], [5.75, 1.48, 14.58], [7.18, 0.0, 15.43], [5.74, 8.81, 17.14], [7.18, 1.45, 17.9], [5.75, 5.89, 6.91], [7.18, 4.42, 7.75], [5.74, 4.42, 9.44], [7.18, 2.95, 10.3], [5.75, 5.9, 12.0], [7.18, 4.42, 12.85], [5.74, 4.4, 14.55], [7.18, 2.94, 15.45], [5.74, 2.96, 17.19], [7.18, 4.44, 17.81], [5.75, 8.84, 6.91], [7.18, 7.37, 7.75], [5.74, 7.37, 9.44], [7.18, 5.9, 10.3], [5.75, 8.84, 12.0], [7.18, 7.37, 12.85], [5.74, 7.38, 14.54], [7.18, 5.89, 15.35], [5.76, 5.88, 17.01], [7.18, 7.35, 17.86], [7.22, 7.86, 31.59], [5.07, 6.66, 31.07], [0.76, 0.93, 30.91], [0.76, 4.25, 30.1], [7.22, 3.08, 29.54], [7.23, 6.24, 28.91], [7.22, 0.69, 28.62], [5.06, 8.57, 27.73], [0.76, 2.98, 27.1], [0.75, 6.33, 26.51], [7.22, 5.25, 25.88], [7.22, 8.59, 25.25], [7.22, 3.13, 24.4], [5.08, 1.9, 23.82], [0.77, 5.39, 23.61], [0.77, 8.42, 22.72], [7.22, 7.3, 22.02], [7.22, 1.17, 20.27], [7.22, 4.26, 21.84], [5.08, 3.09, 21.25], [5.1, 6.11, 19.92], [2.91, 7.86, 31.59], [0.76, 6.66, 31.07], [5.07, 0.93, 30.91], [5.07, 4.25, 30.1], [2.91, 3.08, 29.54], [2.92, 6.24, 28.91], [2.91, 0.69, 28.62], [0.75, 8.57, 27.73], [5.07, 2.98, 27.1], [5.06, 6.33, 26.51], [2.91, 5.25, 25.88], [2.91, 8.59, 25.25], [2.91, 3.12, 24.34], [0.75, 1.9, 23.82], [5.05, 5.39, 23.6], [5.05, 8.42, 22.72], [2.91, 7.35, 21.86], [2.91, 1.25, 20.12], [2.91, 4.26, 21.74], [0.74, 3.09, 21.26], [0.73, 6.11, 19.93]], "largest_force_eV_per_A": 0.061}, "notes_on_the_results": {"warnings": ["The joined cell has rearranged, moving an atom of Ga in LaGa₂ by 1.6 Å, and another search could end elsewhere."]}, "run_times": ["structure search with the learned potential PET-MAD and D3 (132 atoms): 358 s on 16 vCPUs (AMD EPYC).", "r²SCAN+rVV10 relaxation of a slab in our DFT code, 5 runs (42 to 132 atoms): 38 to 349 s each on 16 vCPUs (AMD EPYC).", "r²SCAN+rVV10 single point of a slab in our DFT code, 5 runs (42 to 132 atoms): 36 to 471 s each on 16 vCPUs (AMD EPYC)."]}